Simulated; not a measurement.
{"formula": "Mg2Rh3Sn", "space_group": "Cmmm", "property": "plasma frequency and Fermi velocity", "method": {"name": "r²SCAN", "program": "The DFT code and BoltzTraP2 26.3.1", "known_error": "In our tests on 28 metals, its plasma frequencies missed the measured ones by 13% in the median and were mostly too high, most of all in the magnets Fe and FeSn, at 1.7 and 2.6 times the measured."}, "notes": ["BoltzTraP2 interpolated the bands from 360 irreducible k-points. The sums over the Fermi surface are at 300 K, without spin–orbit coupling. The plasma frequency is Drude's, unscreened. All electrons are taken to have one mean free path λ, which isn't calculated. Correlations that make electrons heavier are left out."], "structure": {"cell": {"a": 4.41, "b": 13.213, "c": 3.153}, "sites": [["Mg", "4i", 0, 0.3297, 0], ["Rh", "2c", 0.5, 0, 0.5], ["Rh", "4j", 0, 0.164, 0.5], ["Sn", "2a", 0, 0, 0]], "relaxed_in": "r²SCAN", "starting_structure": "a calculated one from the Alexandria database"}, "values": {"plasma_frequency_eV": 4.58, "rms_fermi_velocity_1e5_m_per_s": 6.88, "resistivity_times_mean_free_path_1e-16_ohm_m2": 17.9, "lowest_plasma_frequency_eV": 4.49, "highest_plasma_frequency_eV": 4.7, "resistivity_times_mean_free_path_along_best_axis_1e-16_ohm_m2": 16.5, "resistivity_times_mean_free_path_along_worst_axis_1e-16_ohm_m2": 19.6}, "ground_state": {"method": "r²SCAN", "program": "dft", "energy_above_hull_meV_per_atom": 40, "magnetic_order": "none"}, "notes_on_the_results": {"notes": ["The plasma frequency is 4.70 eV along c, 4.53 along a and 4.49 along b, with a root mean square of 4.58. On their own k-mesh, these sums have 0.26 states per eV and atom at the Fermi level.", "The resistivity times λ is 16.5 × 10⁻¹⁶ Ω m² along c, 17.9 along a and 19.6 along b, with a harmonic mean of 17.9.", "The remaining notes are on the crystal's structure and ground state.", "The crystal lies 40 meV per atom above another structure of this formula, one from OQMD in space group P-3m1."]}, "run_times": {"this_property": ["r²SCAN single point with band energies, 2 runs (6 atoms, 486 k-points): 15 s (bands at 149 k-points) and 24 s (bands at 320 k-points) on 4 vCPUs (Intel Xeon).", "r²SCAN single point with band energies (6 atoms, 486 k-points, bands at 360 k-points): 12 s on 16 vCPUs (Intel Xeon).", "BoltzTraP2, band interpolation and Boltzmann transport, 2 runs (6 atoms, 5 bands): 8 s (149 irreducible k-points) and 9 s (360 irreducible k-points) on 4 vCPUs (AMD EPYC).", "Together these used 6.9 vCPU-minutes."]}}